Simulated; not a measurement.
{"formula": "AcSbF8", "space_group": "P2_1/m", "property": "refractive index and optical absorption", "method": {"name": "r²SCAN by independent particles, moved to HSE06's gap, without excitons, local fields, phonons or spin–orbit coupling", "program": "dft", "known_error": "In our tests on 54 crystals with direct gaps over 1.2 eV, it missed the refractive index measured below the gap by 3% on average, while Abbe numbers were about a quarter too high, and absorption near the edge was often only half the measured."}, "notes": ["If p, d or f levels of Sb form a band edge, spin–orbit coupling mixes them, which can brighten a weak or forbidden transition, though not one that parity forbids, and can shrink the spread between polarisations.", "The onsets rest on HSE06's gap, which is too narrow in such halides, and leave out excitons, which lower a real edge and so take back part of that error. In our tests on five, that gap lay from 1.5 eV under the measured edge of absorption to 0.3 above it.", "The remaining notes are on the crystal's structure and ground state.", "The gap of a halide in r²SCAN is typically 25 to 35% too narrow, by our tests."], "caution": "Some of these results are doubtful; see the notes after them.", "values": {"refractive_index_at_long_wavelengths": 1.46, "electronic_permittivity": 2.15, "refractive_index_at_589_nm": 1.47, "refractive_index_at_589_nm_by_polarisation": {"nearly perpendicular to the ab plane": 1.46, "at 9° from a": 1.47, "along b": 1.48}, "birefringence_at_long_wavelengths": 0.018, "birefringence_at_589_nm": 0.019, "abbe_number": 84, "onset_of_direct_absorption_at_1_per_μm_eV": 6.39, "onset_above_band_gap_eV": 0.22, "onset_of_direct_absorption_at_10_per_μm_eV": 8.63, "direct_absorption_at_589_nm_per_μm": 0, "efficiency_of_an_ideal_solar_cell_0.5_μm_thick_by_direct_absorption_percent": 0.0}, "structure": {"cell": {"a": 6.494, "b": 7.019, "c": 7.487, "beta": 105.45}, "sites": [["Ac", "2e", 0.0856, 0.25, 0.4087], ["Sb", "2e", 0.6937, 0.25, 0.8067], ["F", "2e", 0.4599, 0.25, 0.905], ["F", "2e", 0.5139, 0.25, 0.5611], ["F", "2e", 0.8813, 0.25, 0.0515], ["F", "2e", 0.9436, 0.25, 0.7192], ["F", "4f", 0.1984, 0.5232, 0.6053], ["F", "4f", 0.286, 0.0205, 0.2016]], "relaxed_in": "r²SCAN", "starting_structure": "a guess, made by putting other elements into another crystal's structure, and relaxing or resizing it with learned potentials"}, "ground_state": {"method": "r²SCAN", "program": "dft", "energy_above_hull_meV_per_atom": 0, "magnetic_order": "none"}, "notes_on_the_results": {"notes": ["Every transition is moved up by 1.31 eV, which makes the least direct gap 6.18 eV, as in HSE06. That is also its band gap.", "The transition across r²SCAN's least direct gap, at Γ, is weak: its Kane energy 2|p|²/m is 0.30 eV, as a mean over polarisations. That is summed over the 2 transitions within about 0.03 eV of the lowest. The first transition at that point whose mean Kane energy is 1 eV or more lies 2.28 eV higher.", "Some polarisation reaches 1 per μm at 6.21 eV, and at 6.67 eV all of them do, a spread of 0.46 eV. The first polarisation lies at 27° from a and the last at 11° from c, 89° apart.", "Up to 13 eV, the mean ε₂, smoothed by 0.1 eV, has peaks of 0.27 at 7.3 eV, 1.3 at 9.2 eV and 3.3 at 11.6 eV.", "Spin–orbit coupling, which is left out, narrows the least direct gap by 0.11 eV, and may move the onsets by as much."]}, "run_times": {"this_property": ["HSE06 single point with band energies (20 atoms, 3×3×3 k-mesh, bands at 8 k-points): 24 s on 32 vCPUs (Intel Xeon).", "r²SCAN single point with independent-particle optics, 2 runs (20 atoms, 60 k-points): 76 s (1 k-point for the optics, 65 empty bands) and 16 min (91 empty bands, k·p interpolation between the k-points) on 4 vCPUs (Intel Xeon).", "Together these used 84 vCPU-minutes."]}}